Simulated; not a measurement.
{"formula": "SmAuAl", "space_group": "Pnma", "property": "orbital make-up of the electronic states", "method": {"name": "r²SCAN, with Löwdin's projections of the states", "program": "our DFT code", "known_error": "In our tests on 61 crystals, our DFT code and VASP agreed within 0.05 eV on a centre and 1 point on a share nine times in ten, but another choice of orbitals often changes a share by 10 to 60% of itself, and typically moves a centre by 0.1 eV, or by 0.3 for an early metal's d and 0.7 for a metal's p."}, "notes": ["Our DFT code projects the states on free atoms' orbitals, made orthogonal by Löwdin's method, and our own script averages over energy, so counts and shares are approximate.", "A shell's centre is the mean energy of the middle 80% of its filled states, over all its element's atoms, and its marks are the means around their 10% and 90% points. Its count includes its share of the bonds, so a formally empty shell has one too.", "Energies are from the Fermi level, and states are counted down to −12 eV, or −17 for Sm 5d and Al 3p. A shell may have gaps between its marks, so its centre is a mean and needn't be a level. Weight in a distant band can pull a mark far out, and the centre too.", "Densities of states are of both spins, and are converged to about 5%, except beside narrow peaks and in dips. Those at the Fermi level are averaged over about 0.1 eV, so beside a steep edge they take in its tail.", "The rest of the states lies in shells that aren't named, such as most elements' outer s, or in no orbital, as between the atoms. Most metals' empty p shells aren't projected on, so their neighbours' counts and shares take in part of that weight.", "The d shell of Sm is wide enough to take in part of the neighbours' states, so its weight in the filled states and at the Fermi level can be too high.", "These states are calculated without spin–orbit coupling, which would split Au 5d.", "The remaining notes are on the crystal's structure and ground state.", "Sm is calculated as trivalent, with its 4f electrons held in the core, so their moment and levels are left out. Its PAW file is pslibrary's, regenerated with an added f projector that was set by agreement with VASP.", "The ground state's values with spin–orbit coupling are our DFT code's without it, plus the changes that VASP finds in r²SCAN, since our DFT code can't add it with our PAW files that hold 4f electrons in the core."], "caution": "The crystal's structure or ground state is in some doubt; see the notes after the results.", "structure": {"cell": {"a": 7.373, "b": 4.51, "c": 7.782}, "sites": [["Sm", "4c", 0.0082, 0.25, 0.1967], ["Au", "4c", 0.2924, 0.25, 0.9067], ["Al", "4c", 0.1728, 0.25, 0.5793]], "relaxed_in": "r²SCAN", "starting_structure": "a calculated one from the Materials Project"}, "values": {"filled_shells": {"Sm 5d": {"electrons_per_atom": 2.2, "centre_eV": -2.37, "lower_mark_eV": -6.1, "upper_mark_eV": -0.2}, "Au 5d": {"electrons_per_atom": 9.5, "centre_eV": -5.28, "lower_mark_eV": -6.0, "upper_mark_eV": -4.4}, "Al 3p": {"electrons_per_atom": 2.4, "centre_eV": -2.49, "lower_mark_eV": -6.0, "upper_mark_eV": -0.3}}, "states_at_the_fermi_level_per_eV_per_atom": 0.58, "mean_states_per_eV_per_atom_in_ranges_from_the_fermi_level": {"−1.5 to 0 eV": 0.62, "−0.3 to 0 eV": 0.65, "0 to 0.3 eV": 0.46, "0 to 1.5 eV": 0.56}, "shares_at_the_fermi_level_percent": {"Sm 5d": 51, "Al 3p": 30, "Au 5d": 6, "the rest": 13}, "states_at_the_fermi_level_per_eV_per_atom_of_its_element": {"Sm 5d": 0.89, "Au 5d": 0.1, "Al 3p": 0.53}}, "ground_state": {"method": "r²SCAN", "program": "our DFT code", "energy_above_hull_meV_per_atom": 0, "magnetic_order_without_4f_moments": "none"}, "notes_on_the_results": {"notes": ["Within 1.5 eV of the Fermi level the density of states, per eV and atom and averaged over about 0.1 eV, is highest (1.08) at +0.85 eV. It stays above half of that from +0.68 to +1.18 eV. Within 1.5 eV of the Fermi level it is lowest (0.34) at +0.35 eV.", "The remaining notes are on the crystal's structure and ground state.", "Learned potentials relaxed some other structures of this formula and put them higher, and DFT didn't calculate them, so one may still be lower."]}, "run_times": {"this_property": ["Our DFT code, r²SCAN single point with density of states (12 atoms, 200 k-points, 1,215-point k-mesh for the density of states): 34 s on 16 vCPUs (AMD EPYC)."]}}